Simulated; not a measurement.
{"formula": "Rb2InBr3", "space_group": "C2/c", "property": "orbital make-up of the electronic states", "method": {"name": "r²SCAN+rVV10, with Löwdin's projections of the states", "program": "our DFT code", "known_error": "In our tests on 61 crystals, our DFT code and VASP agreed within 0.05 eV on a centre and 1 point on a share nine times in ten, but another choice of orbitals often changes a share by 10 to 60% of itself, and typically moves a centre by 0.1 eV, or by 0.3 for an early metal's d and 0.7 for a metal's p."}, "notes": ["Our DFT code projects the states on free atoms' orbitals, made orthogonal by Löwdin's method, and our own script averages over energy, so counts and shares are approximate.", "A shell's centre is the mean energy of the middle 80% of its filled states, over all its element's atoms, and its marks are the means around their 10% and 90% points. Its count includes its share of the bonds, so a formally empty shell has one too.", "Energies are from the valence-band top, and states are counted down to −17 eV. A shell may have gaps between its marks, so its centre is a mean and needn't be a level. Weight in a distant band can pull a mark far out, and the centre too.", "The shares of the highest filled and the lowest empty state are means over any states that are degenerate with them. Those within 0.3 eV can differ, since a flatter band nearby can outweigh that state.", "The rest of the states lies in shells that aren't named, such as most elements' outer s, or in no orbital, as between the atoms. At the lowest empty state it is so large that the named shells are a poor description. Most metals' empty p shells aren't projected on, so their neighbours' counts and shares take in part of that weight.", "These states are calculated without spin–orbit coupling, which would split Br 4p, In 5p and Rb 4p.", "The remaining notes are on the crystal's structure and ground state.", "The gap of a halide in r²SCAN+rVV10 is typically 25 to 35% too narrow, by our tests."], "caution": "The crystal's structure or ground state is in some doubt; see the notes after the results.", "values": {"filled_shells": {"Rb 4p": {"electrons_per_atom": 6.0, "centre_eV": -10.31, "lower_mark_eV": -10.4, "upper_mark_eV": -10.2}, "In 5s": {"electrons_per_atom": 1.9, "centre_eV": -2.47, "lower_mark_eV": -4.3, "upper_mark_eV": -0.2}, "In 5p": {"electrons_per_atom": 0.9, "centre_eV": null, "lower_mark_eV": null, "upper_mark_eV": -1.0}, "Br 4p": {"electrons_per_atom": 5.6, "centre_eV": -2.11, "lower_mark_eV": -3.1, "upper_mark_eV": -1.5}}, "shares_within_0.3_eV_of_the_valence_band_top_percent": {"Br 4p": 47, "In 5s": 45, "In 5p": 6, "the rest": 2}, "shares_within_0.3_eV_of_the_conduction_band_bottom_percent": {"In 5p": 68, "Br 4p": 6, "In 5s": 1, "the rest": 25}, "shares_of_the_highest_filled_state_percent": {"Br 4p": 48, "In 5s": 46, "In 5p": 5, "the rest": 1}, "shares_of_the_lowest_empty_state_percent": {"In 5p": 55, "Br 4p": 5, "the rest": 40}}, "structure": {"cell": {"a": 14.949, "b": 6.824, "c": 9.426, "beta": 108.25}, "sites": [["Rb", "8f", 0.1639, 0.0054, 0.0827], ["In", "4e", 0, 0.4599, 0.25], ["Br", "4e", 0, 0.8873, 0.25], ["Br", "8f", 0.1631, 0.4949, 0.5813]], "relaxed_in": "r²SCAN+rVV10", "starting_structure": "a calculated one from the Alexandria database"}, "ground_state": {"method": "r²SCAN+rVV10", "program": "our DFT code", "energy_above_hull_meV_per_atom": 32, "magnetic_order": "none"}, "notes_on_the_results": {"notes": ["Part of In 5p lies far down, among the s bands, which pull its lower mark down to −14.4 eV, and can pull its centre too, which comes out at −3.87 eV, so neither is given as a value.", "The highest energy at which Rb 4p holds most of the states is −10.21 eV, and the next band begins 5.80 eV above that.", "The remaining notes are on the crystal's structure and ground state.", "The crystal's relaxation moved far from the starting structure."]}, "run_times": {"this_property": ["Our DFT code, r²SCAN+rVV10 single point with density of states (12 atoms, 48 k-points, 567-point k-mesh for the density of states): 63 s on 16 vCPUs (Intel Xeon)."]}}